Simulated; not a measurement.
{"property": "binding of a point defect to a dislocation", "host": "AlAs", "host_structure": "zinc-blende", "dislocation": "90° Shockley partial", "burgers_vector": "1/6⟨112⟩, 2.32 Å long", "line": "⟨110⟩", "glide_plane": "{111}", "core": "Al core", "form": "glide set, with the double-period reconstruction", "defect": "Be in place of Al", "series": ["Substitutes for Al, and its vacancy, at the 90° Shockley partial (Al core; double period) in AlAs, by defect", "Be in place of Al at the dislocations of AlAs, by dislocation"], "definition": "The defect's energy in the perfect crystal less that at its best place found at the core, each over the same cell without it, so that a positive value means attraction. The defect is defined by the atoms added and removed, and may take any shape. The main value has the Fermi level at the middle of each method's own gap, and on each side the charge that HSE06 makes stable there, among those found. The cores' own bands keep their filling.", "cell": "A periodic cell of 576 atoms, 16.1 Å long along the line, has two straight dislocations of opposite sign, joined by a ribbon of intrinsic stacking fault. Each lies 20 Å from the nearest other, and the cell was strained to cancel its mean stress, except along the line. The two cores are chemically unlike, and can carry opposite charges, which shifts each one's electrostatic potential. One dislocation takes the defect.", "method": "Plane-wave PAW DFT in our DFT code, at 0 K, with no vibrations or spin–orbit coupling. Every run has a cutoff of 330 eV (the middle of its fade, and below the program's default for many elements), with our DFT code's larger frozen core for As, and Gaussian smearing of 0.01 eV. r²SCAN relaxed the structures, at its own lattice. The values in HSE06 and a dielectric-dependent r²SCAN hybrid (12.1% exact exchange, which is 1/ε∞ in r²SCAN) are single points on those. Each supercell's energy follows our DFT code's search for lower electronic states, magnetic ones included. The reference is a perfect supercell of 576 atoms with the same length along the line. Forces are under 0.02 eV/Å, at the k-point (¼, ¼, ¼). Charged cells have Kumagai and Oba's correction, with r²SCAN's static permittivity (a mean of 10.3), and the two cells are aligned by the potential at the atoms farthest from the cores. A charge counts only where our own test finds its carriers bound to the defect, and not spread through the cell or along a core. A carrier that only a hybrid's own relaxation would trap is missed.", "search": "At the core the learned potential PET-MAD made 64 relaxations, from unlike sites and from random leaps. At each charge of the main search another learned potential relaxed 44 starts. DFT relaxed 27 structures: the lowest of those and some sites picked for their strain or bonding, and at other charges its own lowest and some with a bond opened, and some for their likeness to the crystal's best. The perfect crystal was searched likewise, with 4 in DFT.", "known_errors": "This kind of calculation missed its small check against measurements. In Si, r²SCAN binds neutral O 44% and neutral B 90% more strongly than measured, and neutral Au 53% more weakly, though measurements average over sites. A weaker check of sites, mostly against images of nitride alloys, passed with 9 of 10: in eight cases in GaN, AlN and diamond (four from one experiment) r²SCAN puts the solute on the observed side of the core, as its size alone would, and in GaN it picks the dislocation that gathers more Al, but not the one that gathers more Mg. Binding energies in other hosts, and the charge levels, are unchecked. In 15 repeats, a cell with 1.8 times the atoms changed r²SCAN's binding by 0.025 eV (3%) on average, and by up to 0.08 eV (20%) for a charged dopant in GaAs. In 5, a longer line changed it by 0.016 eV (1%) on average. In 29 random cases, two searches from different seeds, one twice as wide and neither with exchanges of atoms, gave main values within 0.05 eV in 25. For a vacancy and an interstitial in SiC they differed by 0.6 and 0.7 eV (19 and 66%). In 6 cases the energy at some charge differed by over 0.1 eV, so the other charges and the levels are less sure. On 67 bindings in 14 semiconductors, r²SCAN in VASP differed by 0.024 eV (2%) on average, and at most by 0.18 eV (43%), for Cu in InP. That leaves out five in which VASP ended in another spin state, and those in which it gave no value. In 58 tests of r²SCAN, PBEsol and RPBE on small cells, these settings gave forces within 0.5% of those at 600 eV with the default cores.", "doubts": ["A charged defect's binding here includes the electrostatic potential of a charged line, which depends on the distance to the other core, and in a real crystal on its screening."], "charge": {"at_the_core": 1, "in_the_perfect_crystal": -1}, "binding_energy_eV": {"r²SCAN": 0.7, "HSE06": 0.82, "dielectric-dependent r²SCAN hybrid": 0.84}, "agreement": "All find attraction. They span 0.14 eV, or 18% of their mean size.", "by_charge": {"+3": {"r²SCAN at the core": "3 As at 2.19–2.21 Å, 0.0 μB, but not stable while the clean core is neutral, so the core itself may hold these carriers", "r²SCAN in the perfect crystal": "not calculated"}, "+2": {"r²SCAN at the core": "3 As at 2.19–2.21 Å, 1.0 μB, but not stable while the clean core is neutral, so the core itself may hold these carriers", "r²SCAN in the perfect crystal": "not calculated"}, "+1": {"r²SCAN at the core": "3 As at 2.19–2.21 Å, 0.0 μB", "r²SCAN in the perfect crystal": "leaves holes in a band"}, "0": {"r²SCAN at the core": "4 As at 2.26–2.31 Å, 1.0 μB", "r²SCAN in the perfect crystal": "leaves holes in a band"}, "−1": {"r²SCAN at the core": "4 As at 2.26–2.29 Å, 0.0 μB", "r²SCAN in the perfect crystal": "4 As at 2.31 Å, 0.0 μB", "binding_eV": {"r²SCAN": -0.26, "HSE06": -0.26}}}, "charge_levels": {"about": "Transitions between the charges that count, in eV above the perfect crystal's valence edge, so with no shallow, hydrogen-like ones. HSE06 has only the charges that r²SCAN makes stable in or near its gap, at the core or in the crystal. The core's are given only within the window in which the clean core stays neutral, as judged by the clean array's bands and by opening a bond to trap two carriers. Here it's narrowed by a deeper trap, which separate runs found by relaxing a guest's charged form without the guest.", "r²SCAN": {"crystal's_gap": 1.81, "in_the_perfect_crystal": "none found", "window": [0.81, 1.29], "at_the_core": "none found", "binding_eV_with_the_Fermi_level_at_the_window's_ends": [0.89, -0.07]}, "HSE06": {"crystal's_gap": 2.09, "in_the_perfect_crystal": "none found", "window": [0.97, 1.68], "at_the_core": {"+1/−1": 1.59}, "binding_eV_with_the_Fermi_level_at_the_window's_ends": [0.97, -0.26]}}, "by_place": {"about": "r²SCAN's binding at each unlike place that it relaxed, with the charge −1 there and in the perfect crystal. It leaves out 4 where the defect didn't hold that charge or the other dislocation changed, which may be lower.", "columns": ["x from the core's middle (Å)", "y", "the clean site's volume (% over the crystal's)", "nearest atoms", "binding (eV)"], "rows": [[9.2, -9.4, 0.0, "4 As at 2.30–2.31 Å", -0.01, "between the dislocations"], [2.1, 3.8, -3.0, "4 As at 2.26–2.29 Å", -0.26], [3.6, -2.8, 3.3, "4 As at 2.30–2.44 Å", -0.28], [-1.3, 3.8, -5.0, "4 As at 2.26–2.33 Å", -0.33], [-0.3, -2.8, 6.4, "4 As at 2.32–2.44 Å", -0.37]]}, "structures_in_r²SCAN": {"about": "Of the main states. Atoms are given in Å from the guest, with z along the line, and at the core y normal to {111}. The crystal's nearest neighbours are 2.46 Å apart. A Löwdin charge depends on its basis, and suits only a comparison of the two places.", "clean_core": {"period_ang": 8.03, "in_8.03_ang_of_line": {"rings_of_3_4_5_or_7_atoms": {"5": 4, "7": 8}, "atoms_without_their_four_usual_neighbours": {"Al bonded to 1 Al and 3 As": 4}}, "shortest_and_longest_bonds_ang": {"Al–As": [2.4, 2.6], "Al–Al": [2.57, 2.58]}, "least_and_greatest_bond_angle_deg": [92, 136]}, "at_the_core": {"ang_from_the_core's_middle": 3.5, "side": "the extra half-plane's (compressed)", "clean_site's_Voronoi_volume_percent_over_the_crystal's": 6.2, "clean_site's_neighbours": {"Al": 1, "As": 3}, "electron's_potential_energy_at_the_clean_site_over_the_far_atoms'_eV": 1.02, "nearest_atoms": "3 As at 2.19–2.21 Å", "ang_off_its_site": 0.66, "host_atoms_that_moved_over_0.3_bonds": 0, "Lowdin_charge_e": 1.35, "moment_added_to_the_cell_muB": 0.0, "charge_correction_eV": 0.07, "atoms": ["Be 0.00 0.00 0.00", "As -0.24 2.18 -0.02", "As 0.48 -1.03 -1.88", "As 0.47 -1.03 1.90", "Al 2.85 -0.27 1.99", "Al 2.85 -0.27 -2.00", "Al 2.04 3.04 -0.01", "Al -1.30 3.06 1.98", "Al -1.30 3.03 -2.05", "Al -3.50 -0.03 1.83", "Al 0.10 -3.47 1.96", "Al 0.11 -3.47 -1.97", "Al -0.44 -0.27 -4.01", "Al -0.46 -0.24 4.01", "As 3.98 -1.10 0.00", "As -4.14 -1.02 -0.26", "As 3.16 2.19 2.00", "As 3.16 2.18 -2.01"]}, "in_the_perfect_crystal": {"nearest_atoms": "4 As at 2.31 Å", "ang_off_its_site": 0.0, "host_atoms_that_moved_over_0.3_bonds": 0, "Lowdin_charge_e": 1.38, "moment_added_to_the_cell_muB": 0.0, "charge_correction_eV": 0.07, "atoms": ["Be 0.00 0.00 0.00", "As 0.00 2.31 0.00", "As -2.17 -0.77 0.00", "As 1.09 -0.77 -1.88", "As 1.09 -0.77 1.89", "Al -1.13 3.24 -1.96", "Al -3.43 -0.01 -1.96", "Al 1.15 -3.21 -1.99", "Al -2.30 -3.21 0.00", "Al -1.13 3.24 1.96", "Al -3.43 -0.01 1.96", "Al 1.15 -3.21 2.00", "Al 2.26 3.24 0.00", "Al 3.41 -0.01 -1.99", "Al 3.41 -0.01 2.00", "Al 0.02 -0.01 -3.96", "Al 0.02 -0.02 3.96"]}}, "run_times": ["r²SCAN relaxation of the host alone in the dipole's cell, with a search for lower electronic states, in our DFT code (576 atoms): 30 s on one H100.", "a search of a defect's sites and shapes, with the learned potential PET-MAD, 2 runs (576 atoms): 175 to 306 s each on 16 vCPUs (AMD EPYC).", "r²SCAN relaxation of the defect in the dipole's cell, with a search for lower electronic states, in our DFT code, 27 runs (576 atoms): 31 to 100 s each on one H100.", "relaxations with a learned potential, and not DFT, 8 runs (576 atoms): 4 to 10 s each on one shared H100.", "r²SCAN relaxation of the host after the guest has left, in the dipole's cell, with a search for lower electronic states, in our DFT code (576 atoms): 47 s on one H100.", "HSE06 single point of the defect in the dipole's cell, with a search for lower electronic states, in our DFT code, 4 runs (576 atoms): 50 to 58 s each on one H100.", "HSE06 single point of the host alone in the dipole's cell, with a search for lower electronic states, in our DFT code (576 atoms): 49 s on one H100.", "r²SCAN relaxation of carriers that the clean core traps, in the dipole's cell, with a search for lower electronic states, in our DFT code, 2 runs (576 atoms): 29 to 52 s each on one H100.", "HSE06 single point of carriers that the clean core traps, in the dipole's cell, with a search for lower electronic states, in our DFT code (576 atoms): 49 s on one H100.", "dielectric-dependent r²SCAN hybrid single point of the defect in the dipole's cell, with a search for lower electronic states, in our DFT code (576 atoms): 80 s on one H100.", "dielectric-dependent r²SCAN hybrid single point of the host alone in the dipole's cell, with a search for lower electronic states, in our DFT code (576 atoms): 77 s on one H100.", "r²SCAN relaxation of the host alone in the perfect supercell, with a search for lower electronic states, in our DFT code (576 atoms): 24 s on one H100.", "r²SCAN relaxation of the defect in the perfect supercell, with a search for lower electronic states, in our DFT code, 4 runs (576 atoms): 31 to 56 s each on one H100.", "HSE06 single point of the defect in the perfect supercell, with a search for lower electronic states, in our DFT code (576 atoms): 53 s on one H100.", "HSE06 single point of the host alone in the perfect supercell, with a search for lower electronic states, in our DFT code (576 atoms): 50 s on one H100.", "dielectric-dependent r²SCAN hybrid single point of the defect in the perfect supercell, with a search for lower electronic states, in our DFT code (576 atoms): 71 s on one H100.", "dielectric-dependent r²SCAN hybrid single point of the host alone in the perfect supercell, with a search for lower electronic states, in our DFT code (576 atoms): 72 s on one H100."]}